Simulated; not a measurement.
{"formula": "SrAg3Zn", "space_group": "P6_3/mmc", "property": "Bader charges", "method": {"name": "r²SCAN, with Bader's analysis of the density", "program": "our DFT code", "known_error": "In our tests on over 100 crystals, our DFT code's and VASP's mean charges of an element differed by 0.01 e in the median, and by about 0.3 e at most, in perchlorates, where our DFT code's match a calculation with all the electrons."}, "notes": ["A Bader charge is not an oxidation state: in a salt it's usually smaller, and in an alloy it also counts how the atoms share the space.", "Our own script averages the atoms' charges, and gives any maximum of the density on a bond between two like atoms of a non-metal or metalloid to those atoms.", "Electrons between the atoms, as in an electride, count as an atom's unless the density has a maximum there."], "values": {"mean_charges_e": {"Sr": 1.41, "Ag": -0.52, "Zn": 0.15}, "mean_basin_volumes_Å3": {"Sr": 19.2, "Ag": 25.2, "Zn": 15.3}}, "structure": {"cell": {"a": 6.647, "c": 5.757}, "sites": [["Sr", "2c", "1/3", "2/3", 0.25], ["Ag", "6h", 0.8077, 0.6154, 0.25], ["Zn", "2a", 0, 0, 0]], "relaxed_in": "r²SCAN", "starting_structure": "a calculated one from the Alexandria database"}, "ground_state": {"method": "r²SCAN", "program": "our DFT code", "energy_above_hull_meV_per_atom": 84, "magnetic_order": "none"}, "run_times": {"this_property": ["Our DFT code, r²SCAN single point with Bader charges (10 atoms, 576 k-points): 40 s on 4 vCPUs (Intel Xeon)."]}}